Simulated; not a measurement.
{"capacitor": "A film of polar (Pca2₁) Hf₀.₅Zr₀.₅O₂ (111), 6 cation planes thick, at the polar bulk's lattice, between Ir(111) electrodes, with 1 O added for each outermost cation at the top face", "model": "It's a periodic stack at 0 K, which starts as one domain with abrupt, coherent interfaces, though the search may move their outermost anions. One slab of the electrode joins the film's top to the next image's bottom, which shorts the capacitor. The cell's area is 45.3 Å², each plane has 4 of the film's cations, and the electrodes are strained onto it. The alloy is one ordered arrangement, with the same composition in every layer, so its gap can differ from a random alloy's. Unless a change is named, the film starts stoichiometric, with each face ending in a whole plane of O, one for each outermost cation. Its polar axis is at about 55° to its normal. Polarisation is counted from the cubic fluorite's, with every O kept between its two planes of cations.", "method": "Plane-wave PAW DFT in VASP 6.6.1 at 520 eV, with 4 irreducible k-points, Gaussian smearing of 0.15 eV and no spin. For each face the learned potential PET-MAD proposed structures, from a basin-hopping search of the registry and the outermost atoms' places, at one orientation of the electrode. Where it found several low ones, they were ranked by three DFT steps each, in a film of 4 cation planes whose middle was held as in the bulk. The whole stack's atoms and its third cell vector were then relaxed in r²SCAN+rVV10, with PET-MAD proposing the steps. Every other method is a single point on that structure. A barrier is the distance from the Fermi level to the film's band edge, extrapolated to its outermost cations along the straight line of the electrostatic potential at its middle's atoms, whose slope is the field. In a polar (001) fluorite that line is fitted with a tail from each face, which falls to 31% a plane, so its field is the one that the middle would have without the faces' distortions. r²SCAN+rVV10's edges are those of a crystal that repeats the film's middle, on a Γ-centred mesh and without spin–orbit coupling. Each other method's edges are those, moved by its difference from r²SCAN+rVV10 in the bulk. r²SCAN+rVV10, PBEsol, LDA and RPBE, whose gaps are too small, are each self-consistent in the whole stack, as is TASK, whose gap is wider. The values with HSE06's edges keep r²SCAN+rVV10's potential and Fermi level in the stack. The polarisation is the Berry phase of the crystal that repeats the middle, and the displacement field adds the electrons' response to the film's field, by PBEsol's optical permittivity. A layer's offset is null where it lacks a fifth or more of the bulk's anions. A contact is a pair within 1.2 times the sum of its covalent radii, and isn't a bond where anions lie between two metals.", "known_errors": "These ideal interfaces miss our marks against measured ones, which are rough, oxidised and full of defects. Our 52 barriers with HSE06's edges are a mean of 0.6 eV (28%) off, counting three that we couldn't calculate as wholly wrong, and their changes between electrodes 0.47 eV (94%), with 71% of signs right. In GaN the Fermi level always came out too near the valence band, by up to 1.2 eV. In our own tests, HSE06 in the whole stack differed from its edges alone by a mean of 0.15 eV, and by up to 0.7 (25%). An electrode twice as thick moved two stacks' barriers by up to 0.07 eV (3%), and Quantum ESPRESSO matched VASP's PBEsol barriers to a mean of 0.01 eV (under 1%). The barriers' changes on switching also miss our mark. Eight are a mean of 0.7 eV (130%) from measured ones, which is worse than guessing no change. SrRuO₃'s screening length on BaTiO₃ is 2.1 and 3.4 times two measured ones. An electrode twice as thick moved two stacks' changes by 0.05 eV (14 and 10%). The four built-in voltages that we checked against measurements were a mean of 1.3 V (about 190%) off, and two had the wrong sign. These energies have no measured values to be checked against. Faces of nearly the same energy can have very different barriers, and the search can miss a lower one. Between HfO₂, Hf₀.₅Zr₀.₅O₂ and ZrO₂ on one electrode, beyond the usual shift between those films, 30% of the barriers differed by over 0.25 eV (14% of their mean), and the worst by 2.5 eV, which can reverse the change on switching. So such a difference may come from the face that was found, and not from the film or electrode.", "numerical_checks": {"polarised_upwards": "The relaxation took 5 DFT points, and left a largest force of 0.027 eV/Å. A single point with spin ended with no moment over 0.05 µB. A finer k-mesh moves PBEsol's barriers by up to 0.021 eV (0.5% of its gap), and the voltage across the film from 0.818 to 0.831 V (by 2%).", "polarised_downwards": "The relaxation took 6 DFT points, and left a largest force of 0.020 eV/Å. A single point with spin ended with no moment over 0.05 µB. A finer k-mesh moves PBEsol's barriers by up to 0.016 eV (0.4% of its gap), and the voltage across the film from 0.792 to 0.786 V (by 1%)."}, "the_film's_bulk": {"lattice": "stress-free", "atoms_in_its_cell": 12, "that_cell's_r²SCAN+rVV10_edges_A": [5.245, 5.035, 5.057], "angles_deg": [90.0, 90.0, 90.0], "gaps_eV": {"r²SCAN+rVV10": 4.59, "PBEsol": 4.03, "LDA": 3.97, "RPBE": 4.14, "TASK": 5.33, "HSE06": 5.75}, "the_polar_phase's_r²SCAN+rVV10_polarisation_across_the_film_uC_per_cm2": 31.9, "its_PBEsol_optical_permittivity": 5.31}, "the_electrodes": {"crystal": "fcc Ir", "face": "Ir(111)", "r²SCAN+rVV10_bulk_a_b_c_A": [3.847, 3.847, 3.847], "principal_strains_to_fit_the_film_percent": [1.8, -0.8], "atomic_planes": 5, "atoms_in_its_first_plane": {"Ir": 7}}, "on_switching": {"about": "Each polarity has its own lowest interfaces, so these include any change in their bonding or registry, which a real electrode may not follow. The effective screening length is ε₀ times the barrier's change over the displacement field's, and is negative where that bonding outweighs the imperfect screening.", "the_bottom_electrode": {"electron_barrier_with_the_polarisation_pointing_away_less_towards_it_eV": {"r²SCAN+rVV10": -0.13, "PBEsol": -0.12, "LDA": -0.11, "RPBE": -0.12, "TASK": -0.12, "the_methods_agree_in_sign": "yes", "PBEsol_on_a_finer_k-mesh": -0.12}, "r²SCAN+rVV10_effective_screening_length_A": -0.018}, "the_top_electrode": {"electron_barrier_with_the_polarisation_pointing_away_less_towards_it_eV": {"r²SCAN+rVV10": 0.13, "PBEsol": 0.09, "LDA": 0.09, "RPBE": 0.1, "TASK": 0.18, "the_methods_agree_in_sign": "yes", "PBEsol_on_a_finer_k-mesh": 0.08}, "r²SCAN+rVV10_effective_screening_length_A": 0.019}, "built-in_voltage_as_the_top's_electron_barrier_less_the_bottom's_interpolated_to_no_displacement_field_V": {"r²SCAN+rVV10": 0.95, "PBEsol": 0.8, "LDA": 0.81, "RPBE": 0.82, "TASK": 1.11, "the_methods_agree_in_sign": "yes"}, "mean_of_the_two_electron_barriers_upwards_less_downwards_eV": {"r²SCAN+rVV10": -0.13, "PBEsol": -0.1, "LDA": -0.1, "RPBE": -0.11, "TASK": -0.15, "the_methods_agree_in_sign": "yes"}, "energy_polarised_upwards_less_downwards_J_per_m2": {"r²SCAN+rVV10": -1.16, "PBEsol": -1.05, "LDA": -1.14, "RPBE": -0.86, "the_methods_agree_in_sign": "yes", "PBEsol_on_a_finer_k-mesh": -1.05}, "r²SCAN+rVV10_voltage_on_the_top_electrode_that_would_make_both_equally_stable_to_first_order_V": 1.86}, "what_the_change_does": {"about": "These are against the same capacitor with no change. The changed face was searched afresh, so they include any change in its reconstruction or registry, which can outweigh a small change's own effect. The O comes from O₂ at 0 K, with no zero-point energy or correction of the molecule's binding.", "without_the_change": "It stays polar, with 106% of the bulk's polarisation across its middle.", "polarised_upwards": {"outcome": "It stays polar, with 134% of the bulk's polarisation across its middle.", "shift_of_the_top's_electron_barrier_eV": {"r²SCAN+rVV10": 0.89, "PBEsol": 0.75, "LDA": 0.77, "RPBE": 0.77, "TASK": 1.02, "the_methods_agree_in_sign": "yes"}, "energy_of_the_change_eV_for_each_atom_added": {"r²SCAN+rVV10": -1.87, "PBEsol": -1.75, "LDA": -2.17, "RPBE": -1.25, "the_methods_agree_in_sign": "yes", "PBEsol_on_a_finer_k-mesh": -1.73}}, "polarised_downwards": {"outcome": "It stays polar, with 61% of the bulk's polarisation across its middle.", "shift_of_the_top's_electron_barrier_eV": {"r²SCAN+rVV10": 1.16, "PBEsol": 0.97, "LDA": 0.98, "RPBE": 1.01, "TASK": 1.34, "the_methods_agree_in_sign": "yes"}, "energy_of_the_change_eV_for_each_atom_added": {"r²SCAN+rVV10": -1.04, "PBEsol": -1.01, "LDA": -1.36, "RPBE": -0.64, "the_methods_agree_in_sign": "yes", "PBEsol_on_a_finer_k-mesh": -0.99}}}, "polarised_upwards": {"outcome": "It stays polar, with 134% of the bulk's polarisation across its middle.", "between_the_outermost_cation_planes_A": 14.67, "barriers_at_the_bottom_and_top_eV": {"HSE06's edges on r²SCAN+rVV10's line-up": {"for_electrons": [2.64, 3.59], "for_holes": [3.11, 2.16]}, "r²SCAN+rVV10": {"for_electrons": [2.22, 3.17], "for_holes": [2.37, 1.42]}, "PBEsol": {"for_electrons": [1.9, 2.72], "for_holes": [2.12, 1.3]}, "LDA": {"for_electrons": [1.85, 2.68], "for_holes": [2.12, 1.29]}, "RPBE": {"for_electrons": [1.97, 2.82], "for_holes": [2.16, 1.32]}, "TASK": {"for_electrons": [2.66, 3.73], "for_holes": [2.66, 1.59]}, "PBEsol_on_a_finer_k-mesh": {"for_electrons": [1.91, 2.74], "for_holes": [2.11, 1.28]}}, "upward_field_in_the_film_MV_per_cm": {"r²SCAN+rVV10": 6.5, "PBEsol": 5.6, "LDA": 5.6, "RPBE": 5.8, "TASK": 7.2}, "r²SCAN+rVV10_in_the_middle": {"upward_polarisation_of_its_structure_at_no_field_uC_per_cm2": 42.9, "upward_displacement_field_uC_per_cm2": 46.0, "strain_across_the_film_percent": -0.2}, "r²SCAN+rVV10_cation_planes_from_the_bottom": {"height_A": [0.0, 2.95, 5.9, 8.85, 11.78, 14.67], "cations'_offset_above_their_layer's_anions_A": [0.17, 0.22, 0.21, 0.21, 0.21, 0.11], "that_offset_in_the_bulk_A": [0.17, 0.17, 0.17, 0.17, 0.17, 0.17], "states_at_the_Fermi_level_per_eV_and_cation": [0.042, 0.0024, 0.00014, 0.00015, 0.0025, 0.049], "nearest_phase_of_each_layer": ["polar upwards", "polar upwards", "polar upwards", "polar upwards", "polar upwards", "polar upwards, but distorted"], "cations'_mean_Bader_charge_e": [2.61, 2.67, 2.67, 2.67, 2.67, 2.63]}, "r²SCAN+rVV10_interfaces": {"bottom": {"outermost_cations_to_the_electrode's_first_plane_A": 2.97, "that_plane's_buckling_A": 0.14, "outermost_non-metals'_heights_beyond_those_cations_A": {"O": [0.55, 0.8, 0.89, 1.03]}, "contacts_from_the_film_to_the_electrode": [{"pair": "O–Ir", "per_nm2": 8.8, "shortest_and_mean_A": [1.98, 2.14]}, {"pair": "Hf–Ir", "per_nm2": 15.5, "shortest_and_mean_A": [3.02, 3.46]}, {"pair": "Zr–Ir", "per_nm2": 13.3, "shortest_and_mean_A": [3.07, 3.41]}], "Bader_charge_of_the_electrode's_nearer_half_e_per_nm2": 0.97, "outermost_non-metals'_mean_Bader_charges_e": {"O": -1.21}, "search": "PET-MAD relaxed 192 structures, and DFT tried 2. In J/m² over the chosen one they had 0.00, 0.03 in r²SCAN+rVV10, roughly, and 0.00, 0.07 on PET-MAD."}, "top": {"outermost_cations_to_the_electrode's_first_plane_A": 3.34, "that_plane's_buckling_A": 0.17, "outermost_non-metals'_heights_beyond_those_cations_A": {"O": [-0.74, 1.11, 1.17, 1.37, 1.41, 1.5, 1.57, 1.59]}, "contacts_from_the_film_to_the_electrode": [{"pair": "O–Ir", "per_nm2": 15.5, "shortest_and_mean_A": [1.83, 1.96]}, {"pair": "Hf–Ir", "per_nm2": 8.8, "shortest_and_mean_A": [3.52, 3.66]}, {"pair": "Zr–Ir", "per_nm2": 11.0, "shortest_and_mean_A": [3.57, 3.64]}], "Bader_charge_of_the_electrode's_nearer_half_e_per_nm2": 5.34, "outermost_non-metals'_mean_Bader_charges_e": {"O": -1.06}, "search": "PET-MAD relaxed 192 structures, and DFT tried 4. In J/m² over the chosen one they had 0.00, 0.36, 0.35, 0.50 in r²SCAN+rVV10, roughly, and 0.00, 0.19, 0.19, 0.20 on PET-MAD."}}, "r²SCAN+rVV10_structure": {"formula": "O52Hf12Zr12Ir35", "cell_A": [[-3.486, 6.227, 0.0], [-7.27, 0.0, 0.0], [1.966, -2.177, 29.775]], "only_these_atoms_are_printed": "those from 0.7 Å inside the outermost cations' planes to 3.7 Å outside", "atoms_x_y_z_A": "Ir -6.42 0.18 -3.02; Ir -5.84 2.81 -3.02; Ir -3.85 1.04 -3.00; Ir -7.91 4.59 -3.00; Ir -1.21 1.89 -2.94; Ir -3.27 3.71 -2.90; Ir -5.32 5.46 -2.88; O -7.91 4.46 -1.03; O -1.09 1.62 -0.89; O -3.33 4.12 -0.80; O -5.66 1.11 -0.55; O -5.51 5.31 -0.53; Hf -3.56 6.16 -0.16; Zr -5.22 3.13 -0.03; Zr -7.40 6.18 -0.01; Hf -8.98 3.20 0.20; O -3.47 1.97 0.51; Hf -6.78 4.23 14.59; Zr -3.29 4.48 14.62; Hf -4.70 1.53 14.72; Zr -1.22 1.44 14.75; O -4.94 3.50 15.78; O -2.89 1.81 15.84; O -4.15 6.18 16.04; O -7.51 2.74 16.08; O -6.95 5.44 16.16; O -5.60 0.75 16.23; O -9.43 4.45 16.26; Ir -4.90 3.55 17.91; Ir -2.86 1.78 17.95; Ir -4.30 6.22 17.99; Ir -7.48 2.68 18.01; Ir -6.89 5.35 18.03; Ir -5.49 0.88 18.08; Ir -9.54 4.43 18.09"}}, "polarised_downwards": {"outcome": "It stays polar, with 61% of the bulk's polarisation across its middle.", "between_the_outermost_cation_planes_A": 14.77, "barriers_at_the_bottom_and_top_eV": {"HSE06's edges on r²SCAN+rVV10's line-up": {"for_electrons": [2.77, 3.72], "for_holes": [2.9, 1.95]}, "r²SCAN+rVV10": {"for_electrons": [2.35, 3.3], "for_holes": [2.17, 1.22]}, "PBEsol": {"for_electrons": [2.02, 2.81], "for_holes": [1.93, 1.14]}, "LDA": {"for_electrons": [1.96, 2.77], "for_holes": [1.93, 1.13]}, "RPBE": {"for_electrons": [2.1, 2.91], "for_holes": [1.96, 1.15]}, "TASK": {"for_electrons": [2.79, 3.91], "for_holes": [2.46, 1.34]}, "PBEsol_on_a_finer_k-mesh": {"for_electrons": [2.03, 2.82], "for_holes": [1.91, 1.13]}}, "upward_field_in_the_film_MV_per_cm": {"r²SCAN+rVV10": 6.4, "PBEsol": 5.4, "LDA": 5.4, "RPBE": 5.5, "TASK": 7.6}, "r²SCAN+rVV10_in_the_middle": {"upward_polarisation_of_its_structure_at_no_field_uC_per_cm2": -19.6, "upward_displacement_field_uC_per_cm2": -16.6, "strain_across_the_film_percent": 0.3}, "r²SCAN+rVV10_cation_planes_from_the_bottom": {"height_A": [0.0, 2.93, 5.89, 8.84, 11.81, 14.77], "cations'_offset_above_their_layer's_anions_A": [-0.17, -0.12, -0.12, -0.12, -0.11, -0.11], "that_offset_in_the_bulk_A": [-0.17, -0.17, -0.17, -0.17, -0.17, -0.17], "states_at_the_Fermi_level_per_eV_and_cation": [0.054, 0.0032, 0.00015, 5e-05, 0.00076, 0.0094], "nearest_phase_of_each_layer": ["polar downwards, but distorted", "polar downwards", "polar downwards", "polar downwards", "polar downwards", "polar downwards, but distorted"], "cations'_mean_Bader_charge_e": [2.57, 2.67, 2.67, 2.67, 2.67, 2.66]}, "r²SCAN+rVV10_interfaces": {"bottom": {"outermost_cations_to_the_electrode's_first_plane_A": 2.83, "that_plane's_buckling_A": 0.19, "outermost_non-metals'_heights_beyond_those_cations_A": {"O": [-0.19, 0.68, 0.79, 0.83]}, "contacts_from_the_film_to_the_electrode": [{"pair": "O–Ir", "per_nm2": 6.6, "shortest_and_mean_A": [2.03, 2.08]}, {"pair": "Zr–Ir", "per_nm2": 15.5, "shortest_and_mean_A": [2.94, 3.36]}, {"pair": "Hf–Ir", "per_nm2": 13.3, "shortest_and_mean_A": [2.99, 3.33]}], "Bader_charge_of_the_electrode's_nearer_half_e_per_nm2": -0.94, "outermost_non-metals'_mean_Bader_charges_e": {"O": -1.24}, "search": "PET-MAD relaxed 192 structures, and DFT tried 3. In J/m² over the chosen one they had 0.00, 0.08, 0.00 in r²SCAN+rVV10, roughly, and 0.00, 0.04, 0.06 on PET-MAD."}, "top": {"outermost_cations_to_the_electrode's_first_plane_A": 3.64, "that_plane's_buckling_A": 0.12, "outermost_non-metals'_heights_beyond_those_cations_A": {"O": [0.47, 0.48, 0.59, 1.64, 2.28, 2.32, 2.35, 2.48]}, "contacts_from_the_film_to_the_electrode": [{"pair": "O–Ir", "per_nm2": 28.7, "shortest_and_mean_A": [1.97, 2.06]}, {"pair": "Hf–Ir", "per_nm2": 2.2, "shortest_and_mean_A": [3.6, 3.6]}, {"pair": "Zr–Ir", "per_nm2": 2.2, "shortest_and_mean_A": [3.76, 3.76]}], "Bader_charge_of_the_electrode's_nearer_half_e_per_nm2": 6.99, "outermost_non-metals'_mean_Bader_charges_e": {"O": -1.03}, "search": "PET-MAD relaxed 192 structures, and DFT tried 4. In J/m² over the chosen one they had 0.07, 0.08, 0.00, 0.06 in r²SCAN+rVV10, roughly, and -0.02, -0.00, 0.00, 0.00 on PET-MAD."}}, "r²SCAN+rVV10_structure": {"formula": "O52Hf12Zr12Ir35", "cell_A": [[-3.486, 6.227, 0.0], [-7.27, 0.0, 0.0], [-1.257, 3.082, 30.087]], "only_these_atoms_are_printed": "those from 0.7 Å inside the outermost cations' planes to 3.7 Å outside", "atoms_x_y_z_A": "Ir -8.16 2.15 -2.90; Ir -6.10 0.39 -2.89; Ir -5.51 3.04 -2.85; Ir -2.90 3.93 -2.84; Ir -7.60 4.83 -2.82; Ir -3.48 1.31 -2.80; Ir -4.89 5.76 -2.72; O -5.72 2.90 -0.83; O -7.79 4.64 -0.79; O -4.28 6.12 -0.68; Zr -9.71 4.99 -0.08; Zr -7.54 2.00 -0.03; Hf -5.89 4.90 -0.03; Hf -4.04 2.02 0.15; O -2.14 2.76 0.19; O -5.75 0.78 0.53; O -7.20 4.25 14.10; Hf -8.98 3.05 14.55; Zr -5.54 3.11 14.71; Zr -7.00 6.15 14.91; Hf -7.23 0.04 14.91; O -5.04 1.17 14.96; O -9.32 4.89 15.24; O -7.37 2.05 15.25; O -5.07 5.08 15.36; O -2.55 1.25 16.41; O -7.67 5.03 17.05; O -5.81 3.11 17.09; O -6.50 0.42 17.12; O -3.21 3.90 17.25; Ir -2.24 1.09 18.35; Ir -8.82 3.73 18.39; Ir -6.96 1.94 18.40; Ir -3.75 5.48 18.42; Ir -4.84 0.19 18.42; Ir -6.26 4.66 18.43; Ir -4.33 2.76 18.47"}}, "run_times": ["r²SCAN+rVV10 relaxation of the film's bulk crystal in VASP (12 atoms): 830 s on 32 vCPUs (AMD EPYC).", "r²SCAN+rVV10, PBEsol, LDA, RPBE, TASK band edges of the film's bulk crystal in VASP (12 atoms): 117 s on 32 vCPUs (AMD EPYC).", "HSE06 band edges of the film's bulk crystal in VASP (12 atoms): 3,415 s on 32 vCPUs (AMD EPYC).", "r²SCAN+rVV10 Berry phases and PBEsol optical permittivity of the film's bulk crystal in VASP (12 atoms): 938 s on 32 vCPUs (AMD EPYC).", "r²SCAN+rVV10 relaxation of an electrode's bulk crystal in VASP (4 atoms): 359 s on 16 vCPUs (AMD EPYC).", "r²SCAN+rVV10 relaxation and single points of a molecule in VASP (2 atoms): 313 s on 16 vCPUs (AMD EPYC).", "search for an interface's structure with the learned potential PET-MAD, 4 runs (71 to 75 atoms): 267 to 488 s each on 32 vCPUs (AMD EPYC, Intel Xeon).", "first relaxation of a capacitor with the learned potential PET-MAD, 15 runs (83 to 111 atoms): 11 to 41 s each on 8 vCPUs (AMD EPYC, Intel Xeon).", "r²SCAN+rVV10 relaxation of a capacitor in VASP, with steps from PET-MAD, 15 runs (83 to 111 atoms): 1,177 to 7,128 s each on 32 vCPUs (AMD EPYC, Intel Xeon).", "r²SCAN+rVV10 single point of a capacitor in VASP, with Bader charges by critic2, 3 runs (107 to 111 atoms): 703 to 985 s each on 32 vCPUs (AMD EPYC).", "PBEsol, LDA, RPBE single points of a capacitor in VASP, 3 runs (107 to 111 atoms): 667 to 1,036 s each on 32 vCPUs (AMD EPYC).", "PBEsol single point of a capacitor in VASP, 3 runs (107 to 111 atoms): 824 to 1,178 s each on 32 vCPUs (AMD EPYC, Intel Xeon).", "r²SCAN+rVV10 single point of a capacitor with spin in VASP, 3 runs (107 to 111 atoms): 1,402 to 2,746 s each on 32 vCPUs (AMD EPYC, Intel Xeon).", "TASK single point of a capacitor in VASP, 3 runs (107 to 111 atoms): 919 to 1,266 s each on 32 vCPUs (AMD EPYC, Intel Xeon).", "r²SCAN+rVV10 band edges and Berry phase of a crystal that repeats the film's middle in VASP, 3 runs (12 atoms): 64 to 93 s each on 32 vCPUs (AMD EPYC, Intel Xeon)."]}